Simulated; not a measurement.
{"formula": "Mg2Hf4Zr", "space_group": "Cmmm", "property": "relaxed structure and formation energy", "method": {"name": "r²SCAN", "program": "dft", "known_error": "On alloys and other crystals with few anions or none in our tests, it missed measured formation enthalpies by 0.05 eV per atom and volumes by 1.5% on average. Its competing phases and elements may have used any of our builds. Put on one zero, their energies agreed within 0.13 meV per atom in nine of ten, but about one magnetic run in fifty ended in another state."}, "notes": ["A learned potential took the relaxation's first steps, and DFT finished it. No distortion of lower symmetry was looked for, except any that an order of spins or orbitals brings, so the crystal may be unstable against one.", "The values with spin–orbit coupling rest on a further run, with no atom moved. All the others leave it out.", "The hull is built from a list of measured and predicted phases of these elements, in the same method. Most of those were relaxed by a learned potential and then loosely by DFT, which in a few left the potential's cell as it was.", "In our tests the cohesive energies of 22 transition metals missed by 0.4 eV per atom on average, and a compound carries its elements' errors in proportion.", "The states at the Fermi level are averaged over about 0.1 eV.", "A label such as Hf1 counts that element's sites, in the structure's order.", "The formation energy is relative to hcp Mg, hcp Hf and ω-Zr (lower in r²SCAN than its usual form).", "Our list of phases has no other structure of this formula, so none was compared."], "values": {"formation_energy_eV_per_atom": 0.078, "energy_above_hull_meV_per_atom": 89, "cohesive_energy_eV_per_atom": 4.86, "band_gap_eV": 0.0, "states_at_fermi_level_per_eV_per_atom": 0.81, "unenhanced_sommerfeld_coefficient_mJ_per_K2_per_mol_of_atoms": 1.9, "density_g_per_cm3": 8.76, "volume_Å3_per_atom": 23.12, "magnetic_order": "none", "formation_energy_with_spin_orbit_eV_per_atom": 0.077, "band_gap_with_spin_orbit_eV": 0.0, "states_at_fermi_level_with_spin_orbit_per_eV_per_atom": 0.81, "dimensions_of_bonding": 3, "is_polar": false, "nearest_neighbours_Å": {"Hf–Hf": 3.08, "Mg–Mg": 3.1, "Zr–Zr": 3.1}, "neighbours": {"Mg": "6 Mg (2 at 3.10, 2 at 3.12 and 2 at 3.19 Å) and 4 Hf at 3.29 Å", "Hf1": "8 Hf (4 at 3.08, 2 at 3.10 and 2 at 3.12 Å) and 4 Zr at 3.24 Å [cuboctahedron]", "Hf2": "8 Hf (4 at 3.08, 2 at 3.10 and 2 at 3.12 Å) and 4 Mg at 3.29 Å [cuboctahedron]", "Zr": "4 Zr (2 at 3.10 and 2 at 3.12 Å) and 8 Hf at 3.24 Å [cuboctahedron]"}, "lowest_mixture_of_other_formulas": [{"formula": "MgHf", "space_group": "P4/nmm", "share_of_atoms": 0.571, "formation_energy_eV_per_atom": -0.007, "structure_is_from": "Alexandria"}, {"formula": "HfZr2", "space_group": "P6/mmm", "share_of_atoms": 0.214, "formation_energy_eV_per_atom": -0.03, "structure_is_from": "OQMD"}, {"formula": "Hf", "share_of_atoms": 0.214}], "energy_above_that_mixture_meV_per_atom": 89}, "structure": {"cell": {"a": 3.116, "b": 33.495, "c": 3.102}, "sites": [["Mg", "4i", 0, 0.2085, 0], ["Hf", "4i", 0, 0.071, 0], ["Hf", "4j", 0, 0.3647, 0.5], ["Zr", "2c", 0.5, 0, 0.5]], "relaxed_in": "r²SCAN", "before_relaxation": {"source": "a calculated one from the Alexandria database", "space_group": "Cmmm", "cell": {"a": 3.126, "b": 33.376, "c": 3.12}, "sites": [["Mg", "4i", 0, 0.2085, 0], ["Hf", "4i", 0, 0.0707, 0], ["Hf", "4j", 0, 0.3649, 0.5], ["Zr", "2c", 0.5, 0, 0.5]]}}, "notes_on_the_results": {"notes": ["No lower state came from starting with parallel or opposed spins."]}, "run_times": {"relaxation_and_ground_state": ["The learned potential PET-MAD, first guess at the structure, which DFT may not use (7 atoms): 11 s on 4 vCPUs (AMD EPYC).", "r²SCAN single point, 12 runs (7 atoms): from 15 s (240 k-points, light settings) to 46 s (512 k-points) on 4 vCPUs (Intel Xeon), summing to 6.7 min.", "r²SCAN single point, 6 runs (14 atoms, spin-polarised, light settings): from 10 s to 22 s (both of those: 120 k-points) on 16 vCPUs, summing to 99 s.", "r²SCAN relaxation, 2 runs (7 atoms): 8 s (512 k-points, 3 steps) and 23 s (240 k-points, 5 steps) on 16 vCPUs.", "r²SCAN single point with band energies (7 atoms, 308 k-points, bands at 263 k-points): 19 s on 16 vCPUs (Intel Xeon).", "r²SCAN single point with density of states (7 atoms, 108 k-points, 864-point k-mesh for the density of states): 41 s on 4 vCPUs (Intel Xeon).", "r²SCAN+SOC single point with density of states (7 atoms, 108 k-points, 864-point k-mesh for the density of states): 65 s on 16 vCPUs (Intel Xeon).", "Together these used 87 vCPU-minutes."]}}